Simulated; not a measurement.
{"formula": "Pd2ZnAl8", "space_group": "C2/m", "property": "relaxed structure and formation energy", "method": {"name": "r²SCAN", "program": "dft", "known_error": "On alloys and other crystals with few anions or none in our tests, it missed measured formation enthalpies by 0.05 eV per atom and volumes by 1.5% on average. Its competing phases and elements may have used any of our builds. Put on one zero, their energies agreed within 0.13 meV per atom in nine of ten, but about one magnetic run in fifty ended in another state."}, "notes": ["A learned potential took the relaxation's first steps, and DFT finished it. No distortion of lower symmetry was looked for, except any that an order of spins or orbitals brings, so the crystal may be unstable against one.", "The hull is built from a list of measured and predicted phases of these elements, in the same method. Most of those were relaxed by a learned potential and then loosely by DFT, which in a few left the potential's cell as it was.", "In our tests the cohesive energies of 22 transition metals missed by 0.4 eV per atom on average, and a compound carries its elements' errors in proportion.", "The states at the Fermi level are averaged over about 0.1 eV.", "A label such as Al1 counts that element's sites, in the structure's order.", "The formation energy is relative to fcc Pd (ferromagnetic in r²SCAN, unlike the real metal; the moments lower that metal by about 10 meV per Pd atom), hcp Zn and fcc Al.", "Our list of phases has no other structure of this formula, so none was compared."], "values": {"formation_energy_eV_per_atom": -0.319, "energy_above_hull_meV_per_atom": 54, "cohesive_energy_eV_per_atom": 3.81, "band_gap_eV": 0.0, "states_at_fermi_level_per_eV_per_atom": 0.21, "unenhanced_sommerfeld_coefficient_mJ_per_K2_per_mol_of_atoms": 0.49, "density_g_per_cm3": 4.73, "volume_Å3_per_atom": 15.77, "magnetic_order": "none", "dimensions_of_bonding": 3, "is_polar": false, "nearest_neighbours_Å": {"Al–Al": 2.46, "Pd–Al": 2.56, "Zn–Al": 2.56}, "neighbours": {"Pd": "10 Al at 2.56 to 2.76 Å", "Zn": "12 Al at 2.56 to 3.14 Å [distorted icosahedron]", "Al1": "2 Pd at 2.72 Å, 2 Zn at 2.77 Å and 7 Al at 2.81 to 2.95 Å", "Al2": "6 Al (2 at 2.46 to 2.50 and 4 at 2.91 to 2.97 Å), 2 Zn at 2.56 and 3.14 Å and 2 Pd at 2.56 Å", "Al3": "7 Al (2 at 2.58 to 2.60 and 5 at 2.93 to 3.12 Å), 3 Pd (1 at 2.60, 1 at 2.70 and 1 at 2.76 Å) and 1 Zn at 2.85 Å"}, "lowest_mixture_of_other_formulas": [{"formula": "PdZnAl4", "space_group": "I4_1/amd", "share_of_atoms": 0.545, "formation_energy_eV_per_atom": -0.348, "structure_is_by_analogy": true}, {"formula": "Pd8Al21", "space_group": "I4_1/a", "share_of_atoms": 0.33, "formation_energy_eV_per_atom": -0.556, "structure_is_from": "the Materials Project"}, {"formula": "Al", "share_of_atoms": 0.125}], "energy_above_that_mixture_meV_per_atom": 54}, "structure": {"cell": {"a": 7.015, "b": 14.036, "c": 4.776, "beta": 132.47}, "sites": [["Pd", "4g", 0, 0.3407, 0], ["Zn", "2a", 0, 0, 0], ["Al", "4h", 0, 0.1001, 0.5], ["Al", "4i", 0.4366, 0, 0.6849], ["Al", "8j", 0.2487, 0.3196, 0.7534]], "relaxed_in": "r²SCAN", "before_relaxation": {"source": "a calculated one from the Alexandria database", "space_group": "C2/m", "cell": {"a": 7.04, "b": 14.259, "c": 4.841, "beta": 132.88}, "sites": [["Pd", "4g", 0, 0.3413, 0], ["Zn", "2a", 0, 0, 0], ["Al", "4h", 0, 0.0997, 0.5], ["Al", "4i", 0.4435, 0, 0.6916], ["Al", "8j", 0.2491, 0.3184, 0.7529]]}}, "notes_on_the_results": {"notes": ["No moments survive from a start with parallel spins."]}, "run_times": {"relaxation_and_ground_state": ["The learned potential PET-MAD, first guess at the structure, which DFT may not use (11 atoms): 14 s on 4 vCPUs (AMD EPYC).", "r²SCAN single point, 2 runs (11 atoms): 8 s (192 k-points, light settings) and 11 s (60 k-points, spin-polarised) on 4 vCPUs (AMD EPYC).", "r²SCAN single point, 2 runs (11 atoms): 6 s (192 k-points, spin-polarised, light settings) and 11 s (540 k-points) on 16 vCPUs (AMD EPYC).", "r²SCAN relaxation, 2 runs (11 atoms): 8 s (240 k-points, 5 steps) and 13 s (540 k-points, 4 steps) on 16 vCPUs (AMD EPYC).", "r²SCAN single point with band energies (11 atoms, 240 k-points, bands at 348 k-points): 9 s on 16 vCPUs (AMD EPYC).", "Together these used 15 vCPU-minutes."]}}